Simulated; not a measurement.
{"material": "amorphous Sn₅₅Al₃₈Ge₇ oxide", "family": "amorphous oxide semiconductors", "design": {"base": "Sn", "second": "Al", "second_percent": 38, "third": "Ge", "third_percent": 7, "fourth": null, "fourth_percent": 0}, "nominal_atomic_percent": {"Al": 13.52, "Ge": 2.49, "O": 64.41, "Sn": 19.57}, "method": "One cell of this glass, which learned potentials quenched from the melt and DFT then relaxed. One cell's values scatter about the glass's. Springs kept the hot anions from pairing. So fast a quench leaves more disorder than a real glass has, and the composition may really crystallise or unmix. VASP then calculated the cells in r²SCAN+rVV10 at one k-point, without spin. A cell counts as relaxed if no force is over 0.15 eV/Å. A learned potential proposes how the ions follow a strain or a field, and directions in which it slides are pinned. That can leave one cell's modulus a fifth too high. The moduli are Voigt's averages, an upper bound. Neighbours are counted within 1.32 times the cation's usual distance to its three nearest anions, and their means are over the cations. The mean bond length averages each kind of bond's median. The formation energy is from the elements' crystals and molecules, whose runs had their own cutoff and k-meshes, with no correction. The electrons' responses are plain r²SCAN's. The spectrum is of independent electrons on a finer mesh, with the empty bands raised by HSE06's shift. Tauc's line is fitted where α is 30,000 to 200,000 per cm, and no gap is given where it ends well below the cells' lowest transitions. The index is at 633 nm, from ε∞ in a finite field, with that spectrum's dispersion.", "check_against_measurements": {"summary": "Against measurements on dense films and bulk glasses of oxides and oxynitrides, this method's mean error, and its root-mean-square error in a change, were: density 1% low and 5% (45 cases); Young's modulus 18% low and 21% (29 cases); index 1% high and 3% (34 cases); dielectric constant κ 3% low and 37% (76 cases); Tauc gap 13% low and 23% (31 cases, and 1 with no value). Over amorphous materials of all sorts, they were 1% high and 2% for 50 bond lengths, and 1% high and 13% for 53 coordination numbers. No formation energy or thermal conductivity was compared.", "properties": {"density": {"bar": "met", "least_change_taken_as_resolved": "12%"}, "Young's modulus": {"bar": "missed, with an error in a change of 21% (23% among films), against a bar of 11% and 64% for predicting no change", "least_change_taken_as_resolved": "26%"}, "refractive index": {"bar": "missed, with an error in a change of 4.1% among films, against a bar of 3.5% and 19% for predicting no change", "least_change_taken_as_resolved": "7%"}, "dielectric constant κ": {"bar": "missed, with an error in a change of 37% (45% among films), against a bar of 15% and 90% for predicting no change", "least_change_taken_as_resolved": "57%"}, "mean bond length": {"bar": "missed, with an error in a change of 2.7% among films, against a bar of 2% and 22% for predicting no change", "least_change_taken_as_resolved": "4%"}, "mean coordination number": {"bar": "missed, with an error in a change of 13% (15% among films), against a bar of 10% and 69% for predicting no change", "least_change_taken_as_resolved": "17%"}}}, "atoms_in_the_cell": {"Al": 14, "Ge": 3, "O": 67, "Sn": 20}, "density_g_per_cm3": 5.556, "youngs_modulus_gpa": 138.052, "mean_coordination": 5.459, "mean_bond_length_angstrom": 1.978, "formation_energy_ev_per_atom": -2.229, "static_dielectric_constant": 15.845, "refractive_index": 1.939, "bulk_modulus_gpa": 119.953, "shear_modulus_gpa": 52.765, "electronic_dielectric_constant": 3.633, "hse06_gap_between_levels_at_gamma_ev": 3.078, "failures": [], "structure_from_the_learned_potential": {"cubic_cell_side_angstrom": 10.662, "positions_angstrom": {"Al": [[4.463, 2.845, 6.048], [4.871, 9.632, 1.785], [4.723, 2.346, 1.376], [9.943, 4.652, 4.501], [0.27, 7.048, 3.714], [3.155, 0.205, 4.45], [9.296, 2.032, 5.188], [6.293, 5.881, 8.784], [0.745, 6.892, 6.805], [4.37, 5.345, 10.587], [2.11, 7.77, 1.409], [6.312, 6.998, 3.266], [7.088, 7.922, 0.634], [7.244, 3.337, 10.243]], "Ge": [[0.457, 10.265, 4.038], [2.229, 9.437, 8.112], [2.925, 1.719, 7.924]], "O": [[0.434, 8.312, 1.278], [2.814, 3.25, 6.847], [4.545, 8.932, 5.549], [4.924, 0.548, 0.773], [2.679, 6.293, 0.566], [2.442, 6.502, 5.958], [6.583, 2.438, 0.993], [8.501, 9.104, 0.941], [6.554, 7.507, 7.862], [3.38, 8.093, 7.938], [0.802, 0.785, 0.7], [5.125, 6.864, 9.903], [4.448, 10.349, 3.326], [2.032, 9.474, 4.671], [3.299, 4.59, 9.374], [3.009, 1.831, 1.576], [6.117, 5.189, 2.843], [10.217, 5.672, 2.882], [7.865, 1.979, 3.969], [2.357, 0.274, 7.051], [2.426, 1.916, 9.558], [9.358, 9.338, 9.063], [4.273, 4.129, 1.232], [9.959, 0.095, 2.761], [0.673, 3.515, 0.748], [6.314, 2.887, 6.129], [10.412, 6.069, 10.32], [4.189, 1.45, 5.048], [7.599, 5.073, 7.646], [3.744, 10.267, 9.178], [10.34, 3.0, 3.762], [10.311, 0.459, 5.392], [0.053, 6.16, 5.242], [9.045, 0.86, 0.088], [1.682, 0.938, 3.664], [6.729, 0.094, 5.505], [4.579, 4.416, 5.162], [8.311, 4.12, 1.161], [7.12, 8.595, 3.989], [1.448, 9.534, 9.732], [6.789, 1.716, 9.296], [0.563, 3.726, 8.747], [1.909, 7.319, 3.165], [6.901, 10.647, 2.297], [0.761, 8.731, 7.154], [6.123, 9.924, 7.697], [8.567, 1.336, 6.865], [6.39, 9.298, 10.302], [5.139, 5.349, 7.45], [9.795, 3.605, 6.066], [7.879, 6.978, 2.061], [4.393, 6.729, 3.455], [6.431, 6.742, 5.179], [10.164, 8.62, 4.025], [8.837, 3.361, 9.438], [6.047, 4.574, 9.962], [8.1, 4.652, 4.433], [3.203, 9.194, 1.227], [5.367, 2.658, 3.075], [8.547, 8.85, 6.64], [7.812, 6.786, 10.036], [9.822, 6.401, 7.619], [2.305, 4.079, 3.433], [5.754, 8.105, 1.817], [1.548, 6.05, 8.187], [4.657, 1.873, 7.615], [0.147, 0.941, 8.445]], "Sn": [[3.249, 7.762, 4.679], [8.534, 7.696, 8.35], [10.319, 9.789, 0.172], [7.052, 0.49, 0.247], [2.74, 0.304, 0.156], [5.03, 8.712, 8.903], [10.54, 2.172, 9.982], [9.515, 4.39, 7.868], [4.142, 4.714, 3.202], [7.328, 3.577, 2.818], [3.186, 5.244, 7.412], [6.598, 1.196, 7.346], [1.444, 5.075, 10.069], [6.526, 8.734, 5.964], [9.232, 5.857, 1.154], [1.327, 2.627, 2.515], [6.543, 4.913, 5.885], [8.515, 9.402, 2.918], [9.835, 10.374, 7.264], [5.985, 0.942, 3.942]]}}, "structure_relaxed_by_dft": {"cubic_cell_side_angstrom": 10.65, "positions_angstrom": {"Al": [[4.451, 2.838, 6.028], [4.899, 9.615, 1.764], [4.72, 2.359, 1.381], [9.94, 4.63, 4.492], [0.287, 7.018, 3.706], [3.128, 0.239, 4.385], [9.282, 2.022, 5.176], [6.284, 5.87, 8.772], [0.731, 6.887, 6.791], [4.366, 5.342, 10.573], [2.106, 7.769, 1.401], [6.306, 6.997, 3.288], [7.065, 7.906, 0.631], [7.247, 3.344, 10.241]], "Ge": [[0.439, 10.236, 4.015], [2.212, 9.426, 8.11], [2.906, 1.722, 7.912]], "O": [[0.41, 8.278, 1.277], [2.811, 3.259, 6.833], [4.565, 8.885, 5.612], [4.905, 0.574, 0.768], [2.674, 6.288, 0.565], [2.43, 6.508, 5.943], [6.591, 2.437, 1.002], [8.474, 9.105, 0.897], [6.568, 7.493, 7.87], [3.358, 8.063, 7.952], [0.809, 0.793, 0.711], [5.119, 6.857, 9.891], [4.439, 10.305, 3.321], [2.039, 9.482, 4.665], [3.3, 4.592, 9.353], [3.008, 1.845, 1.593], [6.126, 5.195, 2.834], [10.223, 5.644, 2.87], [7.86, 1.95, 3.95], [2.335, 0.274, 7.038], [2.424, 1.926, 9.559], [9.346, 9.337, 9.057], [4.273, 4.134, 1.233], [9.92, 0.048, 2.723], [0.665, 3.528, 0.745], [6.303, 2.885, 6.124], [10.393, 6.057, 10.281], [4.167, 1.458, 5.014], [7.587, 5.048, 7.649], [3.728, 10.257, 9.163], [10.327, 2.984, 3.75], [10.283, 0.445, 5.368], [0.054, 6.135, 5.234], [9.041, 0.869, 0.092], [1.646, 0.939, 3.629], [6.682, 0.102, 5.527], [4.58, 4.412, 5.15], [8.292, 4.148, 1.156], [7.056, 8.638, 3.99], [1.437, 9.516, 9.737], [6.791, 1.725, 9.291], [0.571, 3.715, 8.728], [1.922, 7.324, 3.158], [6.863, 10.6, 2.269], [0.748, 8.722, 7.144], [6.162, 9.907, 7.734], [8.553, 1.336, 6.855], [6.324, 9.291, 10.336], [5.133, 5.376, 7.429], [9.796, 3.59, 6.059], [7.924, 7.037, 2.114], [4.41, 6.729, 3.5], [6.515, 6.732, 5.175], [10.155, 8.582, 4.023], [8.836, 3.361, 9.438], [6.035, 4.567, 9.949], [8.102, 4.613, 4.428], [3.209, 9.185, 1.219], [5.372, 2.655, 3.077], [8.552, 8.833, 6.627], [7.812, 6.771, 10.053], [9.798, 6.388, 7.598], [2.296, 4.098, 3.418], [5.741, 8.055, 1.82], [1.528, 6.037, 8.168], [4.644, 1.862, 7.597], [0.146, 0.948, 8.432]], "Sn": [[3.252, 7.784, 4.686], [8.54, 7.688, 8.352], [10.31, 9.79, 0.186], [7.051, 0.491, 0.245], [2.752, 0.317, 0.165], [5.014, 8.702, 8.89], [10.539, 2.174, 9.97], [9.509, 4.377, 7.857], [4.14, 4.726, 3.199], [7.324, 3.564, 2.813], [3.18, 5.251, 7.395], [6.583, 1.2, 7.344], [1.444, 5.07, 10.049], [6.54, 8.719, 5.98], [9.234, 5.878, 1.15], [1.317, 2.638, 2.502], [6.545, 4.902, 5.879], [8.498, 9.313, 2.889], [9.823, 10.368, 7.251], [5.983, 0.917, 3.929]]}}, "run_times": ["melt and quench on the learned potential PET-MAD-S 1.6 (with VASP's single points, to correct its pressure), 6 runs (101 to 104 atoms): 2,499 to 4,448 s each on 16 vCPUs (AMD EPYC, Intel Xeon).", "r²SCAN+rVV10 relaxation in VASP, 6 runs (101 to 104 atoms): 526 to 1,012 s each on 16 vCPUs (AMD EPYC, Intel Xeon).", "r²SCAN response to a field in VASP, 4 runs (101 to 104 atoms): 1,875 to 2,525 s each on 16 vCPUs (AMD EPYC).", "r²SCAN+rVV10 force constants in VASP, 4 runs (101 to 104 atoms): 1,171 to 1,343 s each on 16 vCPUs (AMD EPYC, Intel Xeon).", "r²SCAN+rVV10 elastic constants in VASP, 6 runs (101 to 104 atoms): 1,706 to 3,815 s each on 16 vCPUs (AMD EPYC, Intel Xeon).", "HSE06 levels in VASP, 4 runs (101 to 104 atoms): 235 to 419 s each on 16 vCPUs (AMD EPYC).", "r²SCAN optical spectrum in VASP, 4 runs (101 to 104 atoms): 1,195 to 1,978 s each on 16 vCPUs (AMD EPYC, Intel Xeon)."]}